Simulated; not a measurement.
{"formula": "In3GaO6", "space_group": "Ia-3", "property": "point defect", "of": {"defect": "Mg on Ga's site"}, "method": {"name": "HSE06 supercell at one k-point, with the atoms held where r²SCAN left them after a search in PBEsol, and corrected for its size", "program": "VASP 6.6.1, with our DFT code for the band gap and the permittivities, and pydefect 0.10.1 for the correction", "known_error": "Only two deep acceptors' levels were checked, which were 0.06 and 0.13 eV deeper than measured; it binds localised holes less deeply than our study in r²SCAN, by up to 2 eV in the widest gaps."}, "notes": ["Charges from +1 to −1 were calculated, in a supercell of 80 atoms whose images lie 9.9 Å apart. There, at one mean-value k-point, away from Γ, VASP relaxed seven defect structures with PBEsol, and then, with r²SCAN, the best at each charge that the defect held. A relaxation stops, often at its first step in the second functional, once it is predicted to gain under 4 meV more in the first or 8 meV in the second, and that gain is counted. One that runs out of steps may have up to 50 meV left. The size correction (after Kumagai and Oba) uses a static permittivity of 11.2.", "This Mg has no valence electron left to give once the defect's charge is −1, so at +1 the further holes are on the host's atoms, some of which may have formed a new bond. Only the nearest neighbours are listed, so longer bonds may be left out.", "The remaining notes are on the crystal's structure and ground state.", "The gap of an oxide of Zn, Cd, In or tetravalent Sn in r²SCAN is often half the real one."], "caution": "Some of these results are doubtful; see the notes after them.", "structure": {"cell": {"a": 9.935}, "sites": [["In", "24d", 0.2864, 0, 0.25], ["Ga", "8a", 0, 0, 0], ["O", "48e", 0.0868, 0.1331, 0.6291]], "relaxed_in": "r²SCAN", "starting_structure": "an ordered model of a disordered alloy, made by putting other elements into a structure from the Materials Project or the Crystallography Open Database and relaxing it with the learned potential PET-OMat"}, "values": {"host_band_gap_eV": 2.75, "stable_charges": [1, 0, -1], "further_charges_may_be_stable": true, "transition_levels": [{"charges": "+1/0", "above_valence_band_eV": 0.26, "below_conduction_band_eV": 2.48}, {"charges": "0/-1", "above_valence_band_eV": 0.53, "below_conduction_band_eV": 2.22}]}, "ground_state": {"method": "r²SCAN", "program": "our DFT code", "energy_above_hull_meV_per_atom": 39, "magnetic_order": "none"}, "notes_on_the_results": {"notes": ["VASP then ran HSE06 on three of the defect's structures and on the perfect cell, with the atoms held. Those are the states that were stable in r²SCAN or might become so, and the hybrid hasn't tested any other charge. The valence-band top is the perfect cell's highest level, moved by r²SCAN's step from its k-point to the true top, and the gap of 2.7 eV is HSE06's by our DFT code.", "As the Fermi level rises through the gap, the defect's charge goes from +1 to 0, then −1. (+1/0) lies 0.26 eV above the valence-band top and 2.48 eV below the conduction-band bottom. (0/−1) lies 0.53 eV above the valence-band top and 2.22 eV below the conduction-band bottom.", "Counting from the valence-band top, the study from r²SCAN's energies, in the same gap, has (0/−1) at 0.80 eV. That study's energy at a charge of 0 isn't plain r²SCAN's, whose self-interaction tends to spread a carrier. The trapped hole's energy is taken from its orbital, as calculated in the same structure without that carrier.", "At a charge of −1, it has 6 O at 2.13 Å, where Ga had 6 O at 2.03 Å. At a charge of 0, with one unpaired electron and 68% of the atoms' spin on two O, it has 6 O at 2.08 to 2.15 Å, where Ga had 6 O at 2.03 Å. At a charge of +1, it has 6 O at 1.99 to 2.16 Å, where Ga had 6 O at 2.03 Å, and lies 0.3 Å off the site.", "At a charge of +1, HSE06 leaves a force of 1.2 eV/Å, net of any in the perfect cell, on an atom, so that state might gain up to some tenths of an eV by relaxing. With self-interaction taken out, the study in r²SCAN traps a hole 0.80 eV from the valence-band top, at a charge of 0. Methods can differ by half an eV or more on such a carrier, even on one structure.", "No starting structure put a second hole into the first one's distortion, so a state with two may lie lower than any here, which would deepen its level or add one.", "In the study in r²SCAN, the last hole at a charge of +1 is bound hardly more deeply, if at all, than one that traps itself in the perfect crystal, which gains 0.35 eV with its self-interaction avoided. So it may belong or pass to the host, and that charge may not be stable. HSE06 often makes so wide a gap too narrow, by a few tenths of an eV or, in the widest, by over 2 eV, so levels may lie further from one edge or both than is given, and one just inside the true gap may be missed.", "The remaining notes are on the crystal's structure and ground state.", "Another structure of this formula, one from Alexandria in space group R-3, lies 19 meV per atom below the crystal."]}, "run_times": {"this_property": ["Our DFT code, r²SCAN single point (40 atoms, 3×3×3 k-mesh): 15 s on 4 vCPUs (Intel Xeon Platinum 8259CL).", "Our DFT code, HSE06 single point with band energies (40 atoms, 3×3×3 k-mesh, bands at 2 k-points): 2.5 min on 16 vCPUs (AMD EPYC).", "Our DFT code, r²SCAN single point with band energies (40 atoms, 32 k-points, bands at 4 k-points): 28 s on 4 vCPUs (AMD EPYC).", "Our DFT code, r²SCAN DFPT Γ-point phonons, permittivity and Born charges with their ground state (40 atoms, 32 k-points, 32-point k-mesh for the density and further k-points of its own for the field's response): 2.5 min on 16 vCPUs (AMD EPYC).", "pydefect, finite-size charge corrections, 12 runs: 2 to 5 s each on 4 vCPUs (AMD EPYC), summing to 32 s.", "Its runs, timed or not, include those on the perfect crystal, and the semilocal search for the defect's structures."]}}